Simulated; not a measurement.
{"formula": "LaYAs2", "space_group": "P4/mmm", "property": "Bader charges", "method": {"name": "r²SCAN+rVV10, with Bader's analysis of the density", "program": "our DFT code", "known_error": "In our tests on over 100 crystals, our DFT code's and VASP's mean charges of an element differed by 0.01 e in the median, and by about 0.3 e at most, in perchlorates, where our DFT code's match a calculation with all the electrons."}, "notes": ["Sites are numbered by element in the order of the structure's list, and are given only where an element's atoms differ by 0.05 e or more.", "A Bader charge is not an oxidation state: in a salt it's usually smaller, and in an alloy it also counts how the atoms share the space.", "Our own script averages the atoms' charges, and gives any maximum of the density on a bond between two like atoms of a non-metal or metalloid to those atoms.", "Electrons between the atoms, as in an electride, count as an atom's unless the density has a maximum there."], "caution": "The crystal's structure or ground state is in some doubt; see the notes after the results.", "values": {"mean_charges_e": {"La": 1.65, "Y": 1.84, "As": -1.75}, "charges_of_unlike_sites_e": {"As1": -1.79, "As2": -1.7}, "mean_basin_volumes_Å3": {"La": 21.7, "Y": 16.7, "As": 34.9}}, "structure": {"cell": {"a": 4.248, "c": 5.998}, "sites": [["La", "1a", 0, 0, 0], ["Y", "1d", 0.5, 0.5, 0.5], ["As", "1b", 0, 0, 0.5], ["As", "1c", 0.5, 0.5, 0]], "relaxed_in": "r²SCAN+rVV10", "starting_structure": "a calculated one from the Alexandria database"}, "ground_state": {"method": "r²SCAN+rVV10", "program": "our DFT code", "energy_above_hull_meV_per_atom": 48, "magnetic_order": "none"}, "notes_on_the_results": {"notes": ["The remaining notes are on the crystal's structure and ground state.", "Another structure of this formula, one from Alexandria in space group R-3m, lies 36 meV per atom below the crystal."]}, "run_times": {"this_property": ["Our DFT code, r²SCAN+rVV10 single point with Bader charges (4 atoms, 1,936 k-points): 27 s on 4 vCPUs (Intel Xeon)."]}}